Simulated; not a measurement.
{"material": "amorphous SiO₂/largely crystalline HfO₂ with an oxide layer of 75% Lu and 25% Dy", "family": "dipole layers between amorphous silica and largely crystalline hafnia", "design": {"dopant": "Dy", "codopant": "Lu", "share": 75}, "added_cations_1e14_per_cm2": {"Dy": 1.81, "Lu": 5.44}, "method": "Learned potentials made this structure. NEP89 quenched the two films, and PET-MAD relaxed them, and then, with every mass set to 25 u, melted the middle of the stack at 5000 K, held it at 3200 K for 4.5 ps, cooled it to 1400 K in 9 ps and then to 100 K, and relaxed it. r²SCAN in our DFT code at 500 eV (PAW, Γ point, dipole correction) then relaxed it for up to 12 steps, towards 0.12 eV/Å. Atoms tagged 0 stayed where the potentials put them, and those tagged 2 moved as one body. The undoped stacks' and crystalline oxides' values were calculated beforehand in our DFT code, with the same PAW files. A threshold shift is the vacuum step of a blank, which is the same stack with a layer of HfO₂, less this stack's. The learned potential is poor for open 4f shells, so it melted Y in place of Dy, and only the DFT relaxation tells the two apart. There Dy is trivalent, with its 4f electrons held in the core, so their levels are left out of the gap.", "check_against_measurements": "This method missed its check: for six elements, differences between mean shifts were 0.32 V off, where 0.25 was allowed and predicting no change gives 0.44. That supports a large change's direction, and not its size. The other quantities are unchecked. Measured with Dy alone, in other stacks: about −0.25 V from a 1 nm cap, of which an unknown share reached the interface (Van Elshocht et al., Journal of Vacuum Science and Technology B 27, 209, 2009). No measured shift was compared for Lu.", "limits": "There is no silicon channel, gate metal or fixed charge, and the layer was put at the interface by hand. The potentials have no explicit long-range electrostatics. PET-MAD's energies favour large dipoles more than r²SCAN's do, so it probably exaggerates differences between layers. The slab's free faces can set its gap. The melt's height is fixed by an assumed volume for each oxide, which the added thickness mostly repeats.", "note": "This is one small glass. Its step scatters from glass to glass by 0.6 to 1.2 V, depending on the layer, so only the mean of many is a prediction. A state's shares are as our DFT code divides it among the atoms, and another division would give other shares.", "caution": "Some of these results are doubtful; see the notes after them.", "zero_of_the_shifts": "The blank only adds HfO₂ to HfO₂, which should shift nothing, yet its vacuum step lies 0.26 ± 0.05 V from that of the stack with no layer, for an unknown cause. So the zero of these shifts is unsure by about that much, and those from the blank were mostly more negative than the measured ones.", "threshold_shift_of_all_cells_V": {"mean": -0.384, "standard_error": 0.072, "cells": 127, "mean_from_the_stack_with_no_layer": -0.117}, "r2SCAN": {"vacuum_step_hafnia_less_silica_eV": -0.239, "slab_gap_eV": 3.912, "highest_filled_state_shares": {"Si": 0.0, "O": 0.95, "Hf": 0.04, "Dy": 0.0, "Lu": 0.0}, "lowest_empty_state_shares": {"Si": 0.27, "O": 0.59, "Hf": 0.08, "Dy": 0.01, "Lu": 0.04}, "threshold_shift_V": -1.903, "largest_force_left_eV_per_angstrom": 0.078, "dopants": {"Dy": {"effective_coordination_number": 5.02, "oxygen_bond_angstrom": 2.259, "share_of_its_oxygens_on_Si": 0.5, "share_of_its_oxygens_on_Hf": 0.5}, "Lu": {"effective_coordination_number": 5.17, "oxygen_bond_angstrom": 2.209, "share_of_its_oxygens_on_Si": 0.33, "share_of_its_oxygens_on_Hf": 0.81}}, "Si_O_Si_bridges": 41, "oxygens_on_one_Si": 14, "O_O_bonds": 0}, "structure_from_the_learned_potentials": {"cell_angstrom": [10.5, 10.5, 29.0], "elements": "Si Si O O O Si O Si Si O O Si O O Si O O O O O O Si O O Si Si Si Si O O O Si O O O O Si O Si O O O O O Si O O O Si O O Si O Si O O Si O O O Si O Si O O O O O Si O Si O Hf O Hf O O O O O O O O O Hf Hf Hf Hf O O O O O O O Hf Hf Hf O O O O O Hf Hf O O O O Hf O Hf O O O Hf O Hf Hf O Hf O O Hf O O O O Hf Hf Hf O Hf O O O O O Hf O Hf O O O O O O Dy Lu Lu O O Lu O Lu Dy O Lu Lu O O O O O", "tags": "11010011101110000100101101000010011000100000001101111100010111110011101111111111112121212122211211222122222122221212212212121221212111212111122211111111111111111111", "positions_angstrom": [[0.14, 4.141, 12.131], [5.789, 7.545, 9.44], [6.332, 1.3, 5.12], [5.875, 1.969, 13.303], [5.314, 8.679, 8.327], [4.929, 1.329, 5.974], [4.642, 2.549, 11.008], [8.078, 3.324, 10.415], [2.797, 7.908, 12.761], [9.841, 3.925, 6.847], [6.796, 3.825, 11.265], [9.162, 0.732, 11.42], [1.313, 3.265, 11.419], [1.359, 10.039, 5.367], [8.41, 9.022, 7.314], [3.289, 8.158, 5.547], [5.456, 6.79, 6.343], [9.336, 3.882, 11.229], [3.045, 9.826, 7.56], [9.927, 9.384, 6.885], [4.52, 6.59, 9.983], [8.284, 3.799, 7.309], [2.514, 1.578, 9.839], [5.859, 7.071, 14.893], [10.483, 0.13, 6.012], [0.824, 6.734, 10.801], [7.74, 1.018, 5.894], [6.879, 6.454, 7.038], [4.402, 2.863, 6.054], [0.426, 1.409, 6.882], [0.119, 1.004, 10.739], [3.821, 6.833, 6.326], [3.861, 0.31, 5.283], [9.18, 0.464, 15.978], [7.497, 3.512, 15.039], [8.003, 7.577, 6.709], [0.567, 2.962, 7.273], [3.082, 6.84, 7.804], [1.094, 2.202, 10.215], [7.867, 2.301, 6.881], [8.279, 9.181, 8.906], [9.19, 0.723, 5.141], [6.716, 6.516, 8.657], [3.444, 5.372, 5.7], [4.472, 10.071, 8.333], [1.948, 3.514, 6.699], [1.319, 1.486, 15.131], [4.473, 0.014, 9.888], [2.856, 9.693, 5.929], [9.858, 7.412, 10.292], [8.119, 1.683, 10.582], [3.344, 5.844, 9.02], [6.88, 7.932, 10.638], [9.515, 10.476, 17.492], [8.104, 3.951, 8.9], [0.556, 2.949, 8.891], [3.469, 4.04, 6.649], [1.882, 5.884, 9.798], [7.447, 10.14, 6.676], [9.249, 0.975, 13.023], [5.609, 3.142, 12.168], [3.408, 0.629, 12.23], [2.676, 5.705, 14.924], [3.538, 6.323, 16.14], [3.98, 4.497, 8.154], [5.157, 0.792, 7.507], [8.747, 6.504, 16.091], [9.525, 8.828, 17.555], [3.763, 1.188, 10.793], [7.414, 4.981, 6.613], [8.509, 8.421, 10.331], [0.026, 3.736, 13.67], [8.097, 4.599, 16.541], [2.3, 9.074, 13.726], [7.588, 1.875, 19.604], [2.122, 8.02, 20.239], [9.763, 8.435, 14.588], [1.766, 2.921, 17.35], [8.343, 0.272, 18.613], [5.847, 0.783, 19.016], [9.386, 2.674, 20.1], [2.302, 2.55, 20.177], [2.368, 9.618, 23.871], [6.016, 8.392, 20.233], [2.366, 2.934, 22.346], [0.866, 3.428, 15.432], [5.865, 8.183, 22.352], [0.088, 7.581, 16.284], [4.116, 6.779, 21.866], [4.218, 3.418, 18.317], [9.367, 9.614, 23.876], [7.615, 9.301, 22.059], [2.365, 1.558, 23.818], [9.44, 7.783, 20.11], [6.8, 9.795, 14.166], [4.118, 0.268, 23.443], [5.306, 10.384, 17.213], [0.655, 2.787, 19.108], [2.366, 6.808, 23.821], [0.616, 9.301, 22.056], [0.619, 6.78, 21.865], [6.695, 8.788, 16.878], [0.616, 4.051, 22.053], [5.866, 2.935, 22.346], [7.617, 0.267, 23.444], [2.364, 4.366, 23.872], [7.614, 6.781, 21.865], [4.283, 5.987, 18.742], [4.115, 1.53, 21.862], [7.616, 5.518, 23.445], [0.618, 1.529, 21.86], [9.366, 2.934, 22.346], [1.174, 9.402, 16.18], [5.867, 4.362, 23.875], [5.891, 3.047, 20.238], [4.116, 5.518, 23.447], [7.617, 1.53, 21.861], [7.736, 8.082, 14.707], [0.617, 5.517, 23.444], [9.366, 6.805, 23.819], [2.091, 0.548, 16.77], [4.116, 4.052, 22.058], [6.886, 6.354, 18.29], [9.366, 8.184, 22.35], [7.499, 3.446, 18.252], [4.119, 9.304, 22.054], [9.366, 1.554, 23.814], [2.945, 4.08, 15.058], [2.367, 8.184, 22.349], [4.153, 1.884, 19.628], [0.617, 0.268, 23.442], [1.198, 6.911, 17.851], [5.822, 4.583, 18.752], [4.356, 8.538, 17.69], [5.866, 9.612, 23.88], [4.384, 8.197, 12.488], [9.367, 4.364, 23.873], [6.026, 1.43, 16.089], [5.402, 7.022, 16.837], [0.962, 4.794, 19.283], [0.616, 6.823, 19.776], [5.867, 1.552, 23.813], [7.617, 4.052, 22.056], [5.863, 6.803, 23.821], [3.436, 0.554, 18.317], [0.341, 0.809, 18.067], [2.897, 6.407, 13.489], [4.576, 10.173, 13.697], [2.595, 5.015, 17.775], [7.702, 8.277, 18.969], [1.123, 5.738, 15.463], [7.68, 7.079, 13.081], [5.752, 6.516, 12.791], [1.793, 7.859, 11.468], [5.313, 3.321, 15.161], [0.41, 10.205, 14.137], [5.838, 4.81, 16.667], [4.117, 7.875, 19.667], [7.685, 1.261, 14.626], [3.819, 0.067, 15.766], [5.166, 4.406, 13.119], [0.445, 5.718, 11.985], [8.835, 9.631, 11.348], [9.856, 3.711, 16.7]]}, "structure_after_r2SCAN": {"cell_angstrom": [10.5, 10.5, 29.0], "elements": "Si Si O O O Si O Si Si O O Si O O Si O O O O O O Si O O Si Si Si Si O O O Si O O O O Si O Si O O O O O Si O O O Si O O Si O Si O O Si O O O Si O Si O O O O O Si O Si O Hf O Hf O O O O O O O O O Hf Hf Hf Hf O O O O O O O Hf Hf Hf O O O O O Hf Hf O O O O Hf O Hf O O O Hf O Hf Hf O Hf O O Hf O O O O Hf Hf Hf O Hf O O O O O Hf O Hf O O O O O O Dy Lu Lu O O Lu O Lu Dy O Lu Lu O O O O O", "tags": "11010011101110000100101101000010011000100000001101111100010111110011101111111111112121212122211211222122222122221212212212121221212111212111122211111111111111111111", "positions_angstrom": [[0.131, 4.172, 12.085], [5.779, 7.543, 9.432], [6.332, 1.3, 5.12], [5.825, 2.078, 13.217], [5.314, 8.679, 8.327], [4.929, 1.329, 5.974], [4.641, 2.633, 10.9], [8.081, 3.33, 10.396], [2.828, 8.048, 12.606], [9.841, 3.925, 6.847], [6.812, 3.864, 11.227], [9.163, 0.75, 11.35], [1.298, 3.243, 11.425], [1.359, 10.039, 5.367], [8.41, 9.022, 7.314], [3.289, 8.158, 5.547], [5.456, 6.79, 6.343], [9.348, 3.909, 11.165], [3.045, 9.826, 7.56], [9.927, 9.384, 6.885], [4.519, 6.58, 9.968], [8.284, 3.799, 7.309], [2.524, 1.615, 9.77], [5.815, 7.358, 14.724], [10.483, 0.13, 6.012], [0.83, 6.758, 10.752], [7.74, 1.018, 5.894], [6.879, 6.454, 7.038], [4.402, 2.863, 6.054], [0.426, 1.409, 6.882], [0.134, 0.974, 10.676], [3.821, 6.833, 6.326], [3.861, 0.31, 5.283], [9.19, 0.715, 15.857], [7.474, 3.694, 14.907], [8.003, 7.577, 6.709], [0.567, 2.962, 7.273], [3.082, 6.84, 7.804], [1.101, 2.197, 10.199], [7.867, 2.301, 6.881], [8.279, 9.181, 8.906], [9.19, 0.723, 5.141], [6.716, 6.516, 8.657], [3.444, 5.372, 5.7], [4.472, 10.071, 8.333], [1.948, 3.514, 6.699], [1.333, 1.705, 15.019], [4.475, 0.048, 9.877], [2.856, 9.693, 5.929], [9.848, 7.417, 10.262], [8.117, 1.691, 10.512], [3.34, 5.836, 9.014], [6.865, 7.943, 10.618], [9.52, 10.701, 17.36], [8.104, 3.951, 8.9], [0.556, 2.949, 8.891], [3.469, 4.04, 6.649], [1.872, 5.87, 9.762], [7.447, 10.14, 6.676], [9.267, 1.087, 12.923], [5.572, 3.242, 12.087], [3.373, 0.768, 12.185], [2.684, 5.888, 14.768], [3.515, 6.54, 15.982], [3.98, 4.497, 8.154], [5.157, 0.792, 7.507], [8.748, 6.746, 15.908], [9.525, 9.052, 17.373], [3.769, 1.26, 10.736], [7.414, 4.981, 6.613], [8.504, 8.423, 10.335], [-0.072, 3.808, 13.617], [8.086, 4.83, 16.369], [2.307, 9.179, 13.594], [7.575, 2.101, 19.425], [2.088, 8.281, 20.034], [9.773, 8.691, 14.414], [1.766, 3.171, 17.226], [8.345, 0.484, 18.476], [5.838, 1.022, 18.853], [9.349, 2.951, 19.906], [2.316, 2.836, 19.979], [2.345, 9.872, 23.665], [5.989, 8.639, 20.013], [2.343, 3.188, 22.14], [0.867, 3.644, 15.344], [5.843, 8.437, 22.145], [0.091, 7.808, 16.101], [4.093, 7.034, 21.659], [4.245, 3.629, 18.074], [9.345, 9.868, 23.67], [7.593, 9.556, 21.852], [2.343, 1.812, 23.612], [9.431, 8.036, 19.923], [6.839, 10.001, 14.009], [4.096, 0.523, 23.237], [5.295, 10.589, 17.088], [0.636, 3.043, 18.965], [2.344, 7.062, 23.615], [0.594, 9.556, 21.849], [0.596, 7.035, 21.658], [6.678, 9.002, 16.732], [0.593, 4.306, 21.847], [5.844, 3.189, 22.14], [7.595, 0.522, 23.238], [2.341, 4.621, 23.666], [7.592, 7.036, 21.659], [4.308, 6.222, 18.556], [4.093, 1.785, 21.656], [7.594, 5.772, 23.238], [0.596, 1.784, 21.654], [9.344, 3.188, 22.139], [1.185, 9.619, 16.025], [5.845, 4.617, 23.669], [5.876, 3.294, 20.038], [4.093, 5.772, 23.24], [7.595, 1.784, 21.655], [7.764, 8.29, 14.548], [0.594, 5.772, 23.237], [9.344, 7.059, 23.612], [2.089, 0.754, 16.64], [4.094, 4.306, 21.851], [6.928, 6.544, 18.082], [9.344, 8.438, 22.144], [7.478, 3.658, 18.043], [4.097, 9.558, 21.848], [9.344, 1.808, 23.608], [2.948, 4.267, 14.93], [2.345, 8.438, 22.142], [4.145, 2.128, 19.445], [0.595, 0.523, 23.236], [1.176, 7.114, 17.654], [5.829, 4.801, 18.552], [4.304, 8.753, 17.482], [5.843, 9.866, 23.674], [4.399, 8.376, 12.302], [9.344, 4.619, 23.667], [6.038, 1.603, 15.964], [5.39, 7.247, 16.666], [0.965, 5.044, 19.139], [0.596, 7.073, 19.584], [5.845, 1.806, 23.607], [7.594, 4.306, 21.85], [5.841, 7.057, 23.614], [3.434, 0.76, 18.18], [0.349, 1.025, 17.93], [2.981, 6.545, 13.321], [4.619, 10.318, 13.609], [2.599, 5.247, 17.639], [7.696, 8.488, 18.787], [1.116, 5.941, 15.249], [7.694, 7.209, 12.975], [5.733, 6.66, 12.69], [1.798, 7.922, 11.338], [5.274, 3.47, 15.083], [0.492, 10.419, 13.983], [5.832, 5.061, 16.457], [4.081, 8.117, 19.475], [7.705, 1.46, 14.508], [3.816, 0.302, 15.612], [5.136, 4.525, 13.005], [0.478, 5.742, 11.942], [8.826, 9.654, 11.323], [9.857, 3.986, 16.604]]}, "notes_on_the_results": {"known_limit": "Where our DFT code holds a lanthanide's 4f shell in the core, it uses pslibrary's PAW files with an added f projector. That projector was set by agreement with VASP, so a repeat in VASP isn't wholly independent. "}, "run_times": ["melt and quench of 2 cells with the learned potential PET-MAD, 64 runs (164 atoms): 2,667 to 5,602 s each on 4 vCPUs (AMD EPYC, Intel Xeon).", "r²SCAN relaxation in our DFT code, 127 runs (164 atoms): 112 to 2,844 s each on 16 vCPUs (AMD EPYC, Intel Xeon).", "HSE06 single point in our DFT code, 4 runs (164 atoms): 563 to 2,771 s each on 16 vCPUs (AMD EPYC, Intel Xeon)."]}